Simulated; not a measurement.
{"formula": "In2SbP", "space_group": "I-42d", "property": "Raman spectrum", "method": {"name": "harmonic modes at Γ, from force constants by displacements in r²SCAN+rVV10, and Born charges and Raman tensors by perturbation theory in r²SCAN, with Placzek's formula for a powder's areas at 532 nm and 300 K, off resonance", "program": "The DFT code, with our own scripts for the modes, their symmetries and their areas", "known_error": "In our tests on 40 insulators, half of 110 measured Raman lines were met within 1.4%, and nine in ten within 7%."}, "notes": ["Strongest means of largest area. Widths aren't calculated, and a narrow line may stand taller.", "Only a few kinds of bond are examined in naming a mode's motion, so it may also stretch others.", "The values leave out spin–orbit coupling.", "The remaining notes are on the crystal's structure and ground state.", "With spin–orbit coupling a gap in r²SCAN+rVV10 is usually too narrow, so it needn't be nearer the real one than the gap without."], "caution": "Some of these results are doubtful; see the notes after them.", "values": {"lines_allowed_by_symmetry": 13, "strongest_line_cm-1": null, "strongest_line_percent_of_area": null, "strongest_line_efficiency_1e-9_per_cm_per_sr": null, "total_efficiency_1e-9_per_cm_per_sr": null, "lines": [{"frequency_cm-1": 48, "symmetry": "E", "area_percent_of_strongest": null, "kinetic_energy_and_motion": "In 64%, Sb 34%"}, {"frequency_cm-1": 69, "symmetry": "E", "area_percent_of_strongest": null, "kinetic_energy_and_motion": "In 84%"}, {"frequency_cm-1": 74, "symmetry": "B1", "area_percent_of_strongest": null, "kinetic_energy_and_motion": "In 61%, Sb 36%"}, {"frequency_cm-1": 77, "symmetry": "B2", "area_percent_of_strongest": null, "kinetic_energy_and_motion": "In 74%, Sb 18%"}, {"frequency_cm-1": 144, "symmetry": "A1", "area_percent_of_strongest": null, "kinetic_energy_and_motion": "In 100%"}, {"frequency_cm-1": 165, "symmetry": "E", "area_percent_of_strongest": null, "kinetic_energy_and_motion": "Sb 67%, In 29%"}, {"frequency_cm-1": 168, "symmetry": "B1", "area_percent_of_strongest": null, "kinetic_energy_and_motion": "Sb 64%, In 34%"}, {"frequency_cm-1": 177, "symmetry": "B2", "area_percent_of_strongest": null, "kinetic_energy_and_motion": "Sb 50%, In 50%"}, {"frequency_cm-1": 181, "symmetry": "E", "area_percent_of_strongest": null, "kinetic_energy_and_motion": "Sb 60%, In 40%"}, {"frequency_cm-1": 288, "symmetry": "E", "area_percent_of_strongest": null, "kinetic_energy_and_motion": "P 90%; stretches In–P"}, {"frequency_cm-1": 307, "symmetry": "B2", "area_percent_of_strongest": null, "kinetic_energy_and_motion": "P 83%, In 16%; stretches In–P"}, {"frequency_cm-1": 312, "symmetry": "B1", "area_percent_of_strongest": null, "kinetic_energy_and_motion": "P 95%; stretches In–P"}, {"frequency_cm-1": 315, "symmetry": "E", "area_percent_of_strongest": null, "kinetic_energy_and_motion": "P 86%; stretches In–P"}], "optical_modes_by_where_symmetry_allows_them": {"Raman": "A1 + 3B1", "Raman and infrared": "3B2 + 6E", "neither Raman nor infrared": "2A2"}, "mean_electronic_permittivity": 12.43}, "structure": {"cell": {"a": 6.208, "c": 12.323}, "sites": [["In", "8d", 0.2835, 0.25, 0.125], ["Sb", "4a", 0, 0, 0], ["P", "4b", 0, 0, 0.5]], "relaxed_in": "r²SCAN+rVV10", "starting_structure": "a calculated one from the Alexandria database"}, "ground_state": {"method": "r²SCAN+rVV10", "program": "dft", "energy_above_hull_meV_per_atom": 22, "magnetic_order": "none"}, "notes_on_the_results": {"notes": ["In r²SCAN+rVV10 the least direct gap is only 0.48 eV, under our limit of 0.7 eV, below which a response of third order depends strongly on the gap, and may not be converged. So the lines' areas are unsettled, and nothing that rests on them counts as a value.", "Its lines under 50 cm⁻¹ aren't counted among the strongest, in the shares or in the efficiencies. They lie close to the laser's own line, and their areas go nearly as the inverse square of an unsure frequency. As calculated, and in percent of the strongest line above 50 cm⁻¹, the area is 14 at 48 cm⁻¹.", "By the unsettled areas, the line of largest area above 50 cm⁻¹, at 288 cm⁻¹ and of symmetry E, has an efficiency of 5458 × 10⁻⁹ per cm and steradian, and 24% of the area of all the transverse lines above 50 cm⁻¹. Together, they have 22595 × 10⁻⁹ per cm and steradian.", "The line at 181 cm⁻¹ is 97% as strong as the strongest, so a small error could make them change places.", "With a least direct gap of only 0.48 eV in r²SCAN+rVV10, the Raman strengths are rough, and in our test a gap of 1.2 eV gave ZnO the wrong strongest line. They grow fast as a gap narrows, so any error in the gap shows in them, and a laser of 2.33 eV that is near the real gap, or above it, gives other strengths, by resonance.", "Polar modes are given at their transverse frequencies, with only the Raman area that is scattered within about 15 cm⁻¹ of those. Their longitudinal and oblique waves scatter at other frequencies, up to 327 cm⁻¹, and are left out of the lines, the total and the shares.", "A separate calculation of its harmonic spectrum, by frozen waves, found no imaginary mode at its own wavevectors.", "The remaining notes are on the crystal's structure and ground state.", "In r²SCAN+rVV10, a gap as narrow as this crystal's is often half the real one, or less."]}, "run_times": {"this_property": ["r²SCAN+rVV10 finite-difference Γ-point phonons with their ground state (8 atoms, 144 k-points): 49 s on 16 vCPUs (AMD EPYC).", "r²SCAN DFPT permittivity and Born charges with their ground state (8 atoms, 144 k-points, further k-points of its own for the field's response): 2.1 min on 4 vCPUs (AMD EPYC 9R45).", "r²SCAN DFPT Raman tensors and χ⁽²⁾ with their ground state (8 atoms, 4×4×4 k-mesh, 7×7×7 k-mesh for the density and further k-points of its own for the field's response): 12 min on 16 vCPUs (AMD EPYC).", "Together these used 3.5 vCPU-hours."]}}